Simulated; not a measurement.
{"formula": "TaIr", "space_group": "Pmma", "property": "pair of antisites", "of": {"defect": "Ir and Ta on each other's sites", "charge": 0}, "method": {"name": "r²SCAN supercell, relaxed in a fixed cell", "program": "dft", "known_error": "It wasn't checked against measurement; in seven tests a larger cell changed it by up to 0.34 eV, and may change it by more where the two atoms aren't neighbours or leave their sites."}, "notes": ["Two nearby atoms of unlike elements, from among Ir and Ta, were exchanged in a supercell of 72 atoms that repeats every 9.7 Å, and all atoms were relaxed in the fixed cell.", "An element's sites are numbered in the order in which the structure lists them.", "The values leave out spin–orbit coupling.", "The remaining notes are on the crystal's structure and ground state.", "A real form can lie above another if it is made at high pressure or temperature. DFT can also misrank two forms, as r²SCAN puts rutile above anatase, and hcp Co above bcc."], "values": {"energy_to_exchange_two_nearby_atoms_eV": 1.31}, "structure": {"cell": {"a": 13.774, "b": 2.86, "c": 4.828}, "sites": [["Ta", "2e", 0.25, 0, 0.054], ["Ta", "4i", 0.0856, 0, 0.6753], ["Ir", "2f", 0.25, 0.5, 0.5433], ["Ir", "4j", 0.082, 0.5, 0.1769]], "relaxed_in": "r²SCAN", "starting_structure": "a measured one from the Crystallography Open Database"}, "ground_state": {"method": "r²SCAN", "program": "dft", "energy_above_hull_meV_per_atom": 10, "magnetic_order": "none"}, "notes_on_the_results": {"notes": ["The cheapest pair is Ir2–Ta1 (2.78 Å), whose exchange takes 1.31 eV.", "The mean distance to the atoms that were nearest to each site goes from 2.82 to 2.87 Å with Ta on Ir2's site (5 Ir and 7 Ta, which end at 2.76 to 2.97 Å) and from 2.83 to 2.78 Å with Ir on Ta1's site (5 Ta and 7 Ir).", "A learned potential (PET-OMat) gave DFT its first guesses, and found no other low minimum by pushing the atoms around this pair, leaving aside any in which it goes back. Also relaxed: Ir1–Ta2 (2.75 Å), 0.10 eV higher; Ir2–Ta2 (2.80 Å), 0.24 eV higher; Ir2–Ta2 (2.81 Å), 0.25 eV higher; Ir1–Ta1 (2.76 Å), 0.30 eV higher; Ir1–Ta1 (2.85 Å), 0.31 eV higher. Part of that comparison is only on the relaxation's coarser k-points.", "The remaining notes are on the crystal's structure and ground state.", "The crystal lies 10 meV per atom above another structure of this formula, one built by analogy in space group Cmcm."]}, "run_times": {"this_property": ["The learned potential PET-OMat, relaxations of a supercell with an antisite pair (72 atoms, 6 defect positions): 35 s on 16 vCPUs (AMD EPYC).", "r²SCAN relaxation in a fixed cell, 7 runs (72 atoms, 18 k-points): from 2.1 min (6 steps) to 4.0 min (5 steps) on 16 vCPUs (AMD EPYC), summing to 22 min.", "r²SCAN single point, 15 runs: from 16 s (12 atoms, 864 k-points) to 6.9 min (72 atoms, 144 k-points) on 16 vCPUs, summing to 59 min.", "r²SCAN single point (12 atoms, 108 k-points): 16 s on 4 vCPUs (AMD EPYC).", "Together these used 22 vCPU-hours.", "Its runs, timed or not, include those on the perfect crystal."]}}